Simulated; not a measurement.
{"formula": "MnSb2F12", "space_group": "P-1", "property": "relaxed structure and formation energy", "method": {"name": "r²SCAN+U+rVV10 (U = 1.7 eV on Mn)", "program": "dft", "known_error": "On oxides and halides with a U in our tests, it missed measured formation enthalpies by 0.03 eV per atom and volumes by 2% on average; but in 131 F-rich crystals, r²SCAN+rVV10, mostly without a U, made every volume smaller than the measured one, by 6% on average. Its competing phases and elements may have used any of our builds. Put on one zero, their energies agreed within 0.13 meV per atom in nine of ten, but about one magnetic run in fifty ended in another state."}, "notes": ["A learned potential took the relaxation's first steps, and DFT finished it. No distortion of lower symmetry was looked for, except any that an order of spins or orbitals brings, so the crystal may be unstable against one.", "The values with spin–orbit coupling rest on a further run, with no atom moved and the spins started along c. All the others leave it out.", "The hull is built from a list of measured and predicted phases of these elements, in the same method. Most of those were relaxed by a learned potential and then loosely by DFT, which in a few left the potential's cell as it was.", "The energies of the metals with a U, and of O₂, F₂ and Cl₂, each have a shift that is fitted to measured formation enthalpies.", "In our tests on fluorides of Cr and Co, the method favoured the metal's higher valence by about 0.2 eV per metal atom, which bears on the energy above the hull.", "A label such as F1 counts that element's sites, in the structure's order.", "A crystal with this formula and space group has been made, but this one began from another, predicted structure, and needn't have the same arrangement of atoms.", "The formation energy is relative to Mn's fitted energy, rhombohedral Sb and F₂'s fitted energy.", "Its gap is called direct or indirect in the zone of the magnetic cell, which is twice as large as the crystal's primitive cell and folds its bands.", "In our tests on five chlorides and bromides, the gap in r²SCAN with a U was up to 1.5 eV too narrow. We have tested no fluoride, whose gap may be several eV too narrow.", "r²SCAN+U+rVV10 can choose the wrong magnetic order, or give one to a crystal that really has none."], "values": {"formation_energy_eV_per_atom": -2.588, "energy_above_hull_meV_per_atom": 0, "band_gap_eV": 3.49, "gap_is_direct": true, "least_direct_gap_eV": 3.49, "density_g_per_cm3": 4.37, "volume_Å3_per_atom": 13.34, "magnetic_order": "antiferromagnetic", "kind_of_order_is_decided_in_this_method": true, "net_moment_μB_per_formula_unit": 0.0, "formation_energy_with_spin_orbit_eV_per_atom": -2.582, "band_gap_with_spin_orbit_eV": 3.49, "dimensions_of_bonding": 2, "is_polar": false, "nearest_neighbours_Å": {"Sb–F": 1.85, "Mn–F": 2.11}, "neighbours": {"Mn": "6 F at 2.11 Å [MnF₆ octahedron]", "Sb": "6 F (2 at 1.85, 1 at 1.86 and 3 at 1.96 Å) [SbF₆ octahedron, angles 83 to 98°]", "F1, F4 and F6": "1 Sb at 1.85 to 1.86 Å", "F2, F3 and F5": "1 Sb at 1.96 Å and 1 Mn at 2.11 Å (Sb–F–Mn 139°)"}, "shortest_distances_of_other_pairs_Å": {"Mn–Sb": 3.81}, "lowest_mixture_of_other_formulas": [{"formula": "Sb7F29", "space_group": "P2_1/c", "share_of_atoms": 0.4, "formation_energy_eV_per_atom": -2.47, "structure_is_from": "the Materials Project"}, {"formula": "SbF5", "space_group": "I4/m", "share_of_atoms": 0.333, "formation_energy_eV_per_atom": -2.413, "structure_is_by_analogy": true}, {"formula": "MnF3", "space_group": "C2/c", "share_of_atoms": 0.267, "formation_energy_eV_per_atom": -2.769, "structure_is_from": "the Materials Project"}], "energy_above_that_mixture_meV_per_atom": -57}, "measured": ["Measured: volume 14.37 Å³/atom (diffraction)."], "structure": {"cell": {"a": 5.007, "b": 5.01, "c": 9.334, "alpha": 79.96, "beta": 84.71, "gamma": 60.21}, "sites": [["Mn", "1a", 0, 0, 0], ["Sb", "2i", 0.3294, 0.2485, 0.2698], ["F", "2i", -0.0053, 0.7796, 0.6302], ["F", "2i", 0.0395, 0.5945, 0.1323], ["F", "2i", 0.3205, -0.0011, 0.1328], ["F", "2i", 0.3348, 0.535, 0.369], ["F", "2i", 0.3643, 0.7205, 0.8674], ["F", "2i", 0.3528, 0.1071, 0.6304]], "relaxed_in": "r²SCAN+U+rVV10 (U = 1.7 eV on Mn)", "before_relaxation": {"source": "a calculated one from the Alexandria database", "space_group": "P-1", "cell": {"a": 5.389, "b": 5.401, "c": 9.62, "alpha": 78.69, "beta": 82.52, "gamma": 60.28}, "sites": [["Mn", "1a", 0, 0, 0], ["Sb", "2i", 0.3169, 0.2538, 0.259], ["F", "2i", 0.0032, 0.7456, 0.6364], ["F", "2i", 0.0672, 0.5978, 0.1271], ["F", "2i", 0.2747, 0.0404, 0.1264], ["F", "2i", 0.352, 0.5025, 0.3573], ["F", "2i", 0.3721, 0.7503, 0.8774], ["F", "2i", 0.4046, 0.0954, 0.6441]]}}, "notes_on_the_results": {"notes": ["Through its 6 F, Mn shares corners with 6 Sb. Through its 6 F, Sb shares corners with 3 Mn.", "The strongest bonds, judged by their lengths, form layers, and the shortest contact between those is F–F at 2.82 Å.", "Another structure of this formula, a measured one (COD 1535152) in space group P-1 too, lies 4 meV per atom below the crystal, which counts as a tie, and has nearly the same volume.", "Occupations of the d shells' natural orbitals, out of 1 for each spin, with U = 1.7 eV on Mn: Mn, majority 1.00 × 3, 0.99 × 2 and minority 0.06 × 2, 0.02 × 3."]}, "run_times": {"relaxation_and_ground_state": ["The learned potential PET-OMat, first guess at the structure, which DFT may not use (15 atoms): 12 s on 4 vCPUs (AMD EPYC).", "r²SCAN+U+rVV10 single point, 21 runs (spin-polarised): from 7 s (15 atoms, 60 k-points, light settings) to 22 s (30 atoms, 72 k-points, light settings) on 16 vCPUs, summing to 4.1 min.", "r²SCAN+U+rVV10 relaxation, 6 runs (spin-polarised): from 12 s (15 atoms, 60 k-points, 2 steps) to 38 s (30 atoms, 112 k-points, 2 steps) on 16 vCPUs (AMD EPYC), summing to 2.5 min.", "r²SCAN+U+rVV10 single point with band energies, 3 runs (30 atoms, spin-polarised): from 13 s (16 k-points, bands at 12 k-points) to 45 s (112 k-points, bands at 68 k-points) on 16 vCPUs (AMD EPYC), summing to 89 s.", "r²SCAN+U+rVV10+SOC single point with band energies (30 atoms, 16 k-points, bands at 12 k-points): 43 s on 16 vCPUs (AMD EPYC).", "Together these used 2.4 vCPU-hours."]}}